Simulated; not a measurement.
{"formula": "Ag2HgSiTeSe3", "space_group": "Cm", "property": "Seebeck coefficient against doping and temperature", "of": {"carriers": "electrons"}, "method": {"name": "Boltzmann equation at a constant relaxation time, on r²SCAN's bands with spin–orbit coupling and without rVV10", "program": "The DFT code and BoltzTraP2 26.3.1", "known_error": "In our tests on 18 doped crystals with gaps under 1 eV in r²SCAN, it missed 76 measured coefficients by 24 μV/K in the median, and nine in ten by under 100."}, "notes": ["BoltzTraP2 interpolated the bands from 415 k-points that symmetry leaves distinct, and misses further points near the edges by about 1 meV.", "The undoped values hang on the gap, and the coefficient above all on the assumption that electrons and holes have the same relaxation time. At 300 K they hold only for a perfect crystal, since a real one's defects can outnumber so few carriers.", "Each mass is that of one parabolic band with as many electrons and the same conductivity or Seebeck coefficient. Those are of the electrons alone, and count the undoped crystal's own among them.", "The values without an axis are for grains of all orientations side by side. In so low a symmetry the axes are the conductivity's principal ones, which are found anew at each doping and temperature.", "While one sign of carrier conducts, the coefficient depends on how the relaxation time changes with energy, and not on its length. The second set of values has scattering in proportion to the density of states, which in doped crystals missed measurements by more, nearly always falling short, and sometimes had the wrong sign.", "Doping only moves the Fermi level in the static crystal's bands, which is crude at 10²¹ per cm³. Phonon drag and polarons are left out, and whether the crystal can be so doped or so heated isn't calculated.", "The remaining notes are on the crystal's structure and ground state.", "r²SCAN+rVV10 puts Cu's and Ag's filled d levels too high, so such a compound's gap is typically 0.6 to 1.1 eV too narrow, and can close."], "caution": "Some of these results are doubtful; see the notes after them.", "values": {"net_doping_per_cm3": [1e+18, 1e+19, 1e+20, 1e+21], "seebeck_coefficient_microvolt_per_K": {"300 K": [-220, -79, -47, null], "600 K": [-215, -152, -93, null], "900 K": [-142, -182, -134, null]}, "seebeck_coefficient_with_scattering_by_density_of_states_microvolt_per_K": {"300 K": [-165, -34, 9, null], "600 K": [-206, -78, 14, null], "900 K": [-152, -107, -2, null]}, "seebeck_coefficient_by_axis_microvolt_per_K": {"best conducting": {"300 K": [-220, -78, -53, null], "600 K": [-170, -154, -101, null], "900 K": [-80, -166, -144, null]}, "second": {"300 K": [-214, -83, -49, null], "600 K": [-240, -161, -99, null], "900 K": [-211, -212, -145, null]}, "third": {"300 K": [-225, -75, -33, null], "600 K": [-259, -141, -66, null], "900 K": [-180, -174, -98, null]}}, "conductivity_over_relaxation_time_1e18_per_ohm_m_s": {"300 K": [0.22, 1.8, 11, null], "600 K": [0.32, 1.6, 11, null], "900 K": [1.1, 1.8, 10, null]}, "conductivity_over_relaxation_time_by_axis_1e18_per_ohm_m_s": {"best conducting": {"300 K": [0.27, 2.2, 15, null], "600 K": [0.43, 2.1, 14, null], "900 K": [1.6, 2.4, 14, null]}, "second": {"300 K": [0.2, 1.6, 11, null], "600 K": [0.28, 1.5, 11, null], "900 K": [0.95, 1.6, 10, null]}, "third": {"300 K": [0.18, 1.6, 7.2, null], "600 K": [0.27, 1.4, 6.8, null], "900 K": [0.83, 1.4, 6.2, null]}}, "undoped_seebeck_coefficient_microvolt_per_K": {"300 K": -351, "600 K": -169, "900 K": -130}, "undoped_seebeck_coefficient_with_scattering_by_density_of_states_microvolt_per_K": {"300 K": -512, "600 K": -240, "900 K": -157}, "undoped_seebeck_coefficient_by_axis_microvolt_per_K": {"best conducting": {"300 K": -223, "600 K": -83, "900 K": -61}, "second": {"300 K": -447, "600 K": -227, "900 K": -205}, "third": {"300 K": -475, "600 K": -263, "900 K": -179}}, "undoped_conductivity_over_relaxation_time_1e18_per_ohm_m_s": {"300 K": 0.0039, "600 K": 0.23, "900 K": 1.1}, "undoped_conductivity_over_relaxation_time_by_axis_1e18_per_ohm_m_s": {"best conducting": {"300 K": 0.0054, "600 K": 0.32, "900 K": 1.5}, "second": {"300 K": 0.0034, "600 K": 0.19, "900 K": 0.89}, "third": {"300 K": 0.0029, "600 K": 0.18, "900 K": 0.78}}, "undoped_carriers_of_each_sign_per_cm3": {"300 K": 1.5e+16, "600 K": 1.1e+18, "900 K": 6.1e+18}, "fermi_level_above_the_conduction_band_bottom_eV": {"300 K": [0.01, 0.12, 0.38, null], "600 K": [-0.03, 0.1, 0.35, null], "900 K": [0.0, 0.07, 0.32, null]}, "conductivity_mass_in_electron_masses": {"300 K": [0.13, 0.16, 0.26, null], "600 K": [0.15, 0.17, 0.27, null], "900 K": [0.19, 0.2, 0.28, null]}, "seebeck_mass_in_electron_masses": {"300 K": [0.11, 0.13, 0.34, null], "600 K": [0.13, 0.15, 0.35, null], "900 K": [0.18, 0.2, 0.38, null]}, "highest_power_factor_over_relaxation_time_1e10_W_per_m_K2_s": {"300 K": 4.1, "600 K": 14, "900 K": 26}, "doping_at_that_power_factor_per_cm3": {"300 K": 3e+20, "600 K": 3e+20, "900 K": 3e+20}, "seebeck_coefficient_at_that_power_factor_microvolt_per_K": {"300 K": -42, "600 K": -74, "900 K": -99}, "with_a_coefficient_of_at_least_100_microvolt_per_K": {"highest_power_factor_over_relaxation_time_1e10_W_per_m_K2_s": {"300 K": 1.2, "600 K": 6.0, "900 K": 26}, "doping_at_that_power_factor_per_cm3": {"300 K": 4e+18, "600 K": 5e+19, "900 K": 3e+20}, "seebeck_coefficient_at_that_power_factor_microvolt_per_K": {"300 K": -131, "600 K": -100, "900 K": -100}}, "gap_of_these_bands_eV": 0.32}, "structure": {"cell": {"a": 8.509, "b": 8.251, "c": 7.282, "beta": 124.3}, "sites": [["Ag", "4b", 0, 0.2202, 0], ["Hg", "2a", 0.4348, 0, 0.4897], ["Si", "2a", 0.9454, 0, 0.4789], ["Te", "2a", 0.3035, 0, 0.7594], ["Se", "2a", 0.828, 0, 0.6915], ["Se", "4b", 0.3619, 0.2784, 0.2511]], "relaxed_in": "r²SCAN+rVV10", "starting_structure": "a calculated one from the Open Quantum Materials Database"}, "ground_state": {"method": "r²SCAN+rVV10", "program": "dft", "energy_above_hull_meV_per_atom": 51, "magnetic_order": "none"}, "notes_on_the_results": {"notes": ["The undoped crystal's own electrons and holes change the coefficient by 10 μV/K or more up to 10¹⁸ per cm³ at 600 K and up to 10¹⁹ at 900 K, and the second set's often at heavier doping and lower temperature too. Those values hang on the gap, and on giving electrons and holes the same relaxation time. r²SCAN usually makes a gap too narrow. HSE06 gives these bands a gap of 0.81 eV.", "The bands have a gap of 0.32 eV, against a gap of 0.32 eV without spin–orbit coupling.", "Within 0.3 eV of their bottom, the conduction bands have minima at Γ (one valley).", "A null Seebeck coefficient at one doping is where the Fermi level would lie over 0.5 eV beyond the gap, which wasn't calculated.", "The highest power factor is sought among the dopings of 10¹⁷ to 10²¹ per cm³ that give the coefficient the carriers' own sign, and leave the Fermi level within 0.5 eV of the gap. At 300, 600 and 900 K it is still rising at one of those limits. At 300, 600 and 900 K its coefficient is under 100 μV/K in size, so the carriers' own conduction of heat would leave a poor thermoelectric.", "The remaining notes are on the crystal's structure and ground state.", "The crystal's relaxation moved far from the starting structure."]}, "run_times": {"this_property": ["r²SCAN single point, 2 runs (8 atoms): 6 s (45 k-points) and 19 s (180 k-points) on 4 vCPUs.", "r²SCAN single point with band energies (8 atoms, 120 k-points, bands at 195 k-points): 21 s on 16 vCPUs (AMD EPYC).", "r²SCAN single point with band energies (8 atoms, 120 k-points, bands at 15 k-points): 47 s on 4 vCPUs (Intel Xeon Platinum 8124M).", "r²SCAN+SOC single point with band energies, 4 runs (8 atoms, 100 k-points): from 22 s (bands at 33 k-points) to 61 s (bands at 191 k-points) on 16 vCPUs (AMD EPYC), summing to 2.9 min.", "BoltzTraP2, band interpolation and Boltzmann transport (8 atoms, 10 bands, 415 irreducible k-points): 35 s on 4 vCPUs (AMD EPYC).", "BoltzTraP2, band interpolation and search for valleys (8 atoms, 10 bands, 415 irreducible k-points): 31 s on 4 vCPUs (AMD EPYC).", "Together these used 61 vCPU-minutes."]}}